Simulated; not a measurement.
{"formula": "Ca5Mg4", "space_group": "I4/mmm", "property": "relaxed structure and formation energy", "method": {"name": "r²SCAN", "program": "dft", "known_error": "On alloys and other crystals with few anions or none in our tests, it missed measured formation enthalpies by 0.05 eV per atom and volumes by 1.5% on average. Its competing phases and elements may have used any of our builds. Put on one zero, their energies agreed within 0.13 meV per atom in nine of ten, but about one magnetic run in fifty ended in another state."}, "notes": ["A learned potential took the relaxation's first steps, and DFT finished it. No distortion of lower symmetry was looked for, except any that an order of spins or orbitals brings, so the crystal may be unstable against one.", "The hull is built from a list of measured and predicted phases of these elements, in the same method. Most of those were relaxed by a learned potential and then loosely by DFT, which in a few left the potential's cell as it was.", "The states at the Fermi level are averaged over about 0.1 eV.", "A label such as Ca1 counts that element's sites, in the structure's order.", "The formation energy is relative to fcc Ca and hcp Mg."], "values": {"formation_energy_eV_per_atom": -0.011, "energy_above_hull_meV_per_atom": 77, "cohesive_energy_eV_per_atom": 1.93, "band_gap_eV": 0.0, "states_at_fermi_level_per_eV_per_atom": 0.65, "unenhanced_sommerfeld_coefficient_mJ_per_K2_per_mol_of_atoms": 1.52, "density_g_per_cm3": 1.7, "volume_Å3_per_atom": 32.21, "magnetic_order": "none", "dimensions_of_bonding": 3, "is_polar": false, "nearest_neighbours_Å": {"Mg–Mg": 3.14, "Ca–Mg": 3.46, "Ca–Ca": 3.48}, "neighbours": {"Ca1": "8 Ca at 3.66 Å and 4 Mg at 3.70 Å [cuboctahedron]", "Ca2": "6 Mg (2 at 3.46 and 4 at 3.70 Å) and 6 Ca (2 at 3.48, 2 at 3.64 and 2 at 3.66 Å) [cuboctahedron]", "Mg": "5 Mg (1 at 3.14 and 4 at 3.43 Å) and 7 Ca (2 at 3.46 and 5 at 3.70 Å) [cuboctahedron]"}, "lowest_mixture_of_other_formulas": [{"formula": "CaMg2", "space_group": "P6_3/mmc", "share_of_atoms": 0.667, "formation_energy_eV_per_atom": -0.131, "structure_is_from": "the Materials Project"}, {"formula": "Ca", "share_of_atoms": 0.333}], "energy_above_that_mixture_meV_per_atom": 77}, "structure": {"cell": {"a": 10.54, "c": 5.219}, "sites": [["Ca", "2a", 0, 0, 0], ["Ca", "8h", 0.3275, 0.3275, 0], ["Mg", "8i", 0.3511, 0, 0]], "relaxed_in": "r²SCAN", "before_relaxation": {"source": "a calculated one from the Alexandria database", "space_group": "I4/mmm", "cell": {"a": 10.531, "c": 5.227}, "sites": [["Ca", "2a", 0, 0, 0], ["Ca", "8h", 0.3276, 0.3276, 0], ["Mg", "8i", 0.3499, 0, 0]]}}, "notes_on_the_results": {"notes": ["Another structure of this formula, one from Alexandria in space group C2/m, lies 29 meV per atom below the crystal. That structure has a formation energy of −0.040 eV per atom and 33.0 Å³ per atom, and is listed with 9 atoms in its primitive cell. On its own mesh of k-points, that structure's gap is zero in r²SCAN.", "No lower state came from starting with parallel or opposed spins."]}, "run_times": {"relaxation_and_ground_state": ["The learned potential PET-MAD, first guess at the structure, which DFT may not use (9 atoms): 12 s on 4 vCPUs (AMD EPYC).", "r²SCAN single point, 8 runs (9 atoms): from 12 s (160 k-points, light settings) to 41 s (160 k-points, spin-polarised, light settings) on 4 vCPUs (Intel Xeon), summing to 2.9 min.", "r²SCAN single point, 2 runs (18 atoms, 80 k-points, spin-polarised, light settings): 11 to 12 s each on 16 vCPUs (Intel Xeon).", "r²SCAN relaxation (9 atoms, 160 k-points, 5 steps): 5 s on 16 vCPUs (Intel Xeon).", "r²SCAN single point with band energies (9 atoms, 160 k-points, bands at 129 k-points): 9 s on 16 vCPUs (Intel Xeon).", "Together these used 22 vCPU-minutes."]}}